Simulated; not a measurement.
{"formula": "NbSnSb", "space_group": "Fddd", "property": "plasma frequency and Fermi velocity", "method": {"name": "r²SCAN", "program": "The DFT code and BoltzTraP2 26.3.1", "known_error": "In our tests on 28 metals, its plasma frequencies missed the measured ones by 13% in the median and were mostly too high, most of all in the magnets Fe and FeSn, at 1.7 and 2.6 times the measured."}, "notes": ["BoltzTraP2 interpolated the bands from 2576 irreducible k-points. The sums over the Fermi surface are at 300 K, without spin–orbit coupling. The plasma frequency is Drude's, unscreened. All electrons are taken to have one mean free path λ, which isn't calculated. Correlations that make electrons heavier are left out.", "The remaining notes are on the crystal's structure and ground state.", "r²SCAN puts grey tin, the reference for Sn, about 0.1 eV per atom too far below white tin, the metal (against the real difference in Mehl et al., arXiv:2010.07168). So a metal's formation energy can be about 0.1 eV too high for each Sn atom, as our fit to measured intermetallics also finds, with a wide scatter. That changes its energy above the hull only where elemental Sn is a competing phase."], "caution": "The crystal's structure or ground state is in some doubt; see the notes after the results.", "values": {"plasma_frequency_eV": 2.68, "rms_fermi_velocity_1e5_m_per_s": 3.97, "resistivity_times_mean_free_path_1e-16_ohm_m2": 29.1, "lowest_plasma_frequency_eV": 2.3, "highest_plasma_frequency_eV": 2.93, "resistivity_times_mean_free_path_along_best_axis_1e-16_ohm_m2": 25.1, "resistivity_times_mean_free_path_along_worst_axis_1e-16_ohm_m2": 39.0}, "structure": {"origin_choice": 2, "cell": {"a": 5.531, "b": 9.882, "c": 19.506}, "sites": [["Nb", "16g", 0.125, 0.125, 0.2513], ["Sn", "16f", 0.125, 0.2937, 0.125], ["Sb", "16g", 0.125, 0.125, 0.5503]], "relaxed_in": "r²SCAN", "starting_structure": "a calculated one from the Alexandria database"}, "ground_state": {"method": "r²SCAN", "program": "dft", "energy_above_hull_meV_per_atom": 20, "magnetic_order": "none"}, "notes_on_the_results": {"notes": ["The plasma frequency is 2.93 eV along a, 2.78 along b and 2.30 along c, with a root mean square of 2.68. On their own k-mesh, these sums have 0.39 states per eV and atom at the Fermi level.", "The resistivity times λ is 25.1 × 10⁻¹⁶ Ω m² along a, 26.7 along b and 39.0 along c, with a harmonic mean of 29.1.", "The remaining notes are on the crystal's structure and ground state.", "Learned potentials relaxed some other structures of this formula and put them higher, and DFT didn't calculate them, so one may still be lower."]}, "run_times": {"this_property": ["r²SCAN single point with band energies, 10 runs (12 atoms, 160 k-points): from 11 s (bands at 65 k-points) to 57 s (bands at 1,288 k-points) on 16 vCPUs, summing to 5.6 min.", "BoltzTraP2, band interpolation and Boltzmann transport, 5 runs (12 atoms): from 2 s (5 bands, 65 irreducible k-points) to 37 s (6 bands, 2,576 irreducible k-points) on 4 vCPUs (AMD EPYC), summing to 52 s.", "Together these used 93 vCPU-minutes."]}}